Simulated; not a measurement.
{"formula": "PtAl2", "space_group": "Fm-3m", "property": "plasma frequency and Fermi velocity", "method": {"name": "r²SCAN", "program": "The DFT code and BoltzTraP2 26.3.1", "known_error": "In our tests on 28 metals, its plasma frequencies missed the measured ones by 13% in the median and were mostly too high, most of all in the magnets Fe and FeSn, at 1.7 and 2.6 times the measured."}, "notes": ["BoltzTraP2 interpolated the bands from 145 irreducible k-points. The sums over the Fermi surface are at 300 K, without spin–orbit coupling. The plasma frequency is Drude's, unscreened. All electrons are taken to have one mean free path λ, which isn't calculated. Correlations that make electrons heavier are left out."], "structure": {"cell": {"a": 5.904}, "sites": [["Pt", "4a", 0, 0, 0], ["Al", "8c", 0.25, 0.25, 0.25]], "relaxed_in": "r²SCAN", "starting_structure": "a measured one from the Crystallography Open Database"}, "values": {"plasma_frequency_eV": 8.19, "rms_fermi_velocity_1e5_m_per_s": 10.8, "resistivity_times_mean_free_path_1e-16_ohm_m2": 8.16}, "ground_state": {"method": "r²SCAN", "program": "dft", "energy_above_hull_meV_per_atom": 0, "magnetic_order": "none"}, "run_times": {"this_property": ["r²SCAN single point with band energies, 3 runs (3 atoms, 1,024 k-points): from 2 s (bands at 56 k-points) to 5 s (bands at 320 k-points) on 4 vCPUs, summing to 9 s.", "BoltzTraP2, band interpolation and Boltzmann transport, 2 runs (3 atoms, 3 bands): 8 s (56 irreducible k-points) and 8 s (145 irreducible k-points) on 4 vCPUs (Intel Xeon).", "Together these used 1.7 vCPU-minutes."]}}